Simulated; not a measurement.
{"formula": "TiGa2", "space_group": "I4_1/amd", "property": "phonon-limited electrical resistivity", "method": {"name": "Harmonic phonons and their coupling to the electrons by linear response in r²SCAN, without spin–orbit coupling, and then the Boltzmann equation, whose result our own script scales to the converged plasma energy", "program": "dft", "known_error": "In our tests it gave 0.35 to 1.6 times the measured resistivities of 37 compounds, and typically 0.85 times."}, "notes": ["The mesh of phonons stands for a supercell 12 Å wide. The electrons' smearing of 0.4 eV, with which the phonons were calculated, can hide a weak charge-density wave. For the sums over the Fermi surface, the phonons and their coupling were interpolated onto a much denser mesh.", "The resistivity that is given without an axis is the inverse of the conductivity's mean over directions, the mean free path is a mean too, and the plasma energy a root mean square.", "In our tests on 20 superconductors, λ in r²SCAN was typically 1.5 times the value inferred from experiment."], "caution": "Some of these results are doubtful; see the notes after them.", "values": {"resistivity_300K_microohm_cm": 21, "resistivity_by_axis_300K_microohm_cm": {"a": 18, "c": 30}, "resistivity_rise_300K_percent_per_K": 0.38, "resistivity_77K_microohm_cm": 2.5, "resistivity_of_8nm_wire_along_best_of_three_axes_300K_microohm_cm": 37, "current_weighted_mean_free_path_300K_nm": 10, "drude_lifetime_300K_fs": 19, "electronic_thermal_conductivity_by_wiedemann_franz_300K_W_per_m_K": 35, "plasma_energy_eV": 3.5, "plasma_energy_by_axis_eV": {"a": 3.7, "c": 2.9}, "root_mean_square_fermi_speed_1e6_m_per_s": 0.49, "states_of_both_spins_at_fermi_level_per_eV_per_atom": 0.29, "electron_phonon_coupling_lambda": 0.21, "transport_electron_phonon_coupling": 0.23, "phonon_energy_below_which_half_of_the_transport_coupling_lies_meV": 21, "phonon_energy_below_which_half_of_the_resistivity_at_77K_lies_meV": 18}, "structure": {"origin_choice": 2, "cell": {"a": 3.904, "c": 24.231}, "sites": [["Ti", "8e", 0, 0.25, 0.299], ["Ga", "8e", 0, 0.25, 0.1245], ["Ga", "8e", 0, 0.25, 0.7865]], "relaxed_in": "r²SCAN", "starting_structure": "a calculated one from the Materials Project"}, "ground_state": {"method": "r²SCAN", "program": "dft", "energy_above_hull_meV_per_atom": 0, "magnetic_order": "none"}, "notes_on_the_results": {"notes": ["The density of states is averaged over much less than 0.1 eV, and a mean over that range differs from it.", "In μΩ cm, the resistivity is 1207 times the transport coupling, λ_tr, over the square of the plasma energy in eV, times 0.93 for how fully 300 K excites the phonons, and times 0.99 for the rest: the current favours the states that scatter least, and the bands change within kT of the Fermi level. The rise with temperature and the value at 77 K are by Ziman's formula, which at 77 K lay 10 to 80% above the full Boltzmann equation in our tests.", "The wire is a square one along a, the best of three directions at right angles, whose walls scatter every electron diffusely. Wires in other directions may differ: in our two tests on cubic metals, they gave up to 7% more in NiAl, and about twice as much in ReO₃.", "The mean free path isn't scaled to the converged plasma energy, and its convergence with the mesh for the Fermi surface wasn't checked. With an eighth of the points on the mesh for the Fermi surface, the resistivity comes out within 1%, and the wire's differs by under 1%. The full mesh's density of states is within 3% of the converged one. The phonons' own mesh wasn't refined. The phonons were calculated directly at none of the wavevectors that would double the primitive cell, so an instability there could be missed."]}, "run_times": {"this_property": ["r²SCAN single point, 2 runs (12 atoms): 5 s (49 k-points) and 18 s (484 k-points) on 4 vCPUs (Intel Xeon).", "r²SCAN relaxation (12 atoms, 200 k-points, 2 steps): 7 s on 16 vCPUs (Intel Xeon).", "r²SCAN DFPT electron–phonon coupling with its ground state, Boltzmann resistivity and Eliashberg equations (12 atoms, 243 k-points, 9-point q-mesh, 4,608-point fine k- and q-mesh): 41 min on 60 vCPUs (AMD EPYC).", "Together these used 41 vCPU-hours."]}}